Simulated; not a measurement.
{"formula": "BaZn2F6", "space_group": "C2/m", "property": "effective masses", "method": {"name": "r²SCAN without spin–orbit coupling or phonons, as the bare bands' conductivity masses, averaged over each edge's carriers at 300 K", "program": "The DFT code and BoltzTraP2 26.3.1", "known_error": "We have no test on bands as narrow as its holes', whose masses depend strongly on the functional, and whose real carriers often hop as small polarons, while in our tests the electrons' masses of 12 semiconductors were 8% off HSE06's."}, "notes": ["A carrier's mass is the harmonic mean over directions.", "The distance to the next band is the least at one k-point, among the states within 0.1 eV of the edge.", "Values are capped at 50 mₑ. A heavier mass is only rough, and the interpolation's noise can make it far too light.", "Coordinates of k are in the reciprocal axes of the conventional cell.", "The remaining notes are on the crystal's structure and ground state.", "The gap of a halide in r²SCAN is typically 25 to 35% too narrow, by our tests."], "caution": "The crystal's structure or ground state is in some doubt; see the notes after the results.", "structure": {"cell": {"a": 10.124, "b": 4.143, "c": 7.699, "beta": 117.62}, "sites": [["Ba", "2a", 0, 0, 0], ["Zn", "4i", 0.1722, 0, 0.5839], ["F", "4i", 0.0152, 0, 0.6737], ["F", "4i", 0.2901, 0, 0.4247], ["F", "4i", 0.3289, 0, 0.8571]], "relaxed_in": "r²SCAN", "starting_structure": "a calculated one from the Alexandria database"}, "values": {"electron_mass_mₑ": 0.56, "electron_masses_by_direction_mₑ": {"at 10° from a": 0.54, "along b": 0.55, "at 10° from the normal to the ab plane": 0.6}, "electron_density_of_states_mass_mₑ": 0.56, "effective_density_of_conduction_states_at_300_K_per_cm3": 1e+19, "conduction_bottom_at": "Γ", "distance_to_the_next_conduction_band_eV": 2.6, "hole_mass_mₑ": 12, "hole_masses_by_direction_mₑ": {"at 14° from the normal to the bc plane": 8.4, "along b": 8.6, "at 14° from c": "over 50"}, "hole_density_of_states_mass_mₑ": 17, "effective_density_of_valence_states_at_300_K_per_cm3": 1.7e+21, "valence_top_at": "zone-boundary point k = (0.5, 0.5, −0.5)", "distance_to_the_next_valence_band_eV": 0.1}, "ground_state": {"method": "r²SCAN", "program": "dft", "energy_above_hull_meV_per_atom": 52, "magnetic_order": "none"}, "notes_on_the_results": {"notes": ["Holes, whose edge lies at the zone-boundary point k = (0.5, 0.5, −0.5): 8.39 mₑ at 14° from the normal to the bc plane, 8.56 along b and 80 at 14° from c, with a harmonic mean of 12.1. Their density-of-states mass, with all bands and valleys, is 16.5 mₑ. At the edge's own wavevector, the next band lies 0.23 eV lower. Among the states within 0.1 eV of the edge, that vertical distance falls to about 0.10 eV.", "The remaining notes are on the crystal's structure and ground state.", "Another structure of this formula, one from Alexandria in space group P-31m, lies 28 meV per atom below the crystal."]}, "run_times": {"this_property": ["r²SCAN single point with band energies, 2 runs (9 atoms, 72 k-points): 13 s (bands at 140 k-points) and 16 s (bands at 116 k-points) on 4 vCPUs (AMD EPYC).", "r²SCAN single point with band energies, 3 runs (9 atoms, 72 k-points): from 7 s (bands at 299 k-points) to 8 s (bands at 320 k-points) on 16 vCPUs (AMD EPYC), summing to 22 s.", "BoltzTraP2, band interpolation and Boltzmann transport (9 atoms, 5 bands, 515 irreducible k-points): 8 s on 4 vCPUs (AMD EPYC).", "Together these used 8.3 vCPU-minutes."]}}